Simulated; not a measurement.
{"formula": "K3Au3Sb2", "space_group": "R-3m", "property": "spin–orbit splittings at the band edges", "method": {"name": "r²SCAN with spin–orbit coupling", "program": "dft", "known_error": "In our tests on 11 semiconductors with no atom heavier than tellurium, r²SCAN's split-off energies were typically 5% under the measured ones (in Carrier and Wei, arXiv:cond-mat/0403409), while its gaps are usually too narrow, and its spin splittings have had only one test against measurement (Sakano et al., arXiv:1205.3005)."}, "notes": ["The bands, and so the gap, were made self-consistent with spin–orbit coupling, with no atom moved.", "The crystal has an inversion, which with time reversal keeps every level twofold, so no band's spins are split.", "Coordinates of k are in the reciprocal axes of the conventional cell.", "The remaining notes are on the crystal's structure and ground state.", "Without spin–orbit coupling, a narrow gap in r²SCAN+rVV10 of a compound of Sb, Te, Hg or Tl can be too wide as well as too narrow.", "With spin–orbit coupling a gap in r²SCAN+rVV10 is usually too narrow, so it needn't be nearer the real one than the gap without."], "values": {"r²SCAN_gap_without_the_coupling_eV": 1.15, "r²SCAN_gap_with_the_coupling_eV": 0.84, "valence_top_at": "zone-boundary point k = (0, 0, 1.5)", "conduction_bottom_at": "zone-boundary point k = (0, 0, 1.5)", "valence_spin_splitting_meV": 0, "valence_spin_splitting_coefficient_α_eV_Å": 0, "conduction_spin_splitting_meV": 0, "conduction_spin_splitting_coefficient_α_eV_Å": 0}, "structure": {"cell": {"a": 6.154, "c": 21.542}, "sites": [["K", "3a", 0, 0, 0], ["K", "6c", 0, 0, 0.4204], ["Au", "9d", 0.5, 0, 0.5], ["Sb", "6c", 0, 0, 0.2599]], "relaxed_in": "r²SCAN+rVV10", "starting_structure": "a measured one from the Crystallography Open Database"}, "ground_state": {"method": "r²SCAN+rVV10", "program": "dft", "energy_above_hull_meV_per_atom": 0, "magnetic_order": "none"}, "notes_on_the_results": {"notes": ["Without the coupling, neither edge is a threefold level that lies clear of the other bands, so no split-off energy is given."]}, "run_times": {"this_property": ["r²SCAN single point, 2 runs (8 atoms): 7 s (50 k-points) and 10 s (196 k-points) on 4 vCPUs (AMD EPYC).", "r²SCAN single point with band energies, 2 runs (8 atoms, 50 k-points): 9 s (bands at 26 k-points) and 13 s (bands at 48 k-points) on 4 vCPUs (AMD EPYC).", "r²SCAN+SOC single point with band energies (8 atoms, 50 k-points, with a search for the band edges over many further k-points): 13 s on 16 vCPUs (AMD EPYC).", "Together these used 6.1 vCPU-minutes."]}}